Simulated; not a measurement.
{"formula": "Sr2SiTe2Se2", "space_group": "P2_1/m", "property": "lattice thermal conductivity", "of": {"temperature_K": 300}, "method": {"name": "the phonons' Boltzmann equation with three-phonon, four-phonon and isotope scattering, and wave-like tunnelling between branches, on forces from r²SCAN+rVV10", "program": "The DFT code, phono3py 4.13 and FourPhonon 1.3, with our own scripts for the force constants", "known_error": "In our test of r²SCAN near 300 K on 7 crystals with such strongly damped phonons, it was typically a factor of 1.4 from the measured value, and mostly too low."}, "notes": ["Te and Se are ordered here on sites with like surroundings, over which a real sample may mix them at random. The conductivity is the ordered model's. Scattering by disorder is left out, so the disordered alloy's may be several times lower, above all where it mixes unlike masses.", "The conductivity is a mean over directions, for the perfect lattice as it is at 0 K, whether or not that survives to this temperature.", "The force constants were fitted to the forces in 100 randomly displaced supercells, with Born charges found by perturbation theory with r²SCAN.", "The strongest bonds set the cubic forces' share, which says little of a loosely held atom.", "The carriers' medians are weighted by the heat that each mode carries, and that of the free path needn't be the product of the other two. These medians follow whichever modes still carry the heat, so more scattering can raise them.", "Branches are counted from the lowest at each wavevector.", "The phonons' mesh has 567 wavevectors, and a listed mode's share of the heat is that of all its equivalent wavevectors together. The modes nearest Γ also stand for the longer waves that the mesh misses, so their shares, and those of the lowest frequencies, depend on the mesh. The four-phonon rates are sampled at random, so the lifetime and share of a mode that is scattered mostly that way can be far off.", "Tunnelling between branches is in the conductivity, and is left out of the shares of the heat and of the medians.", "An element's sites are numbered in the order in which the structure lists them.", "Wavevectors q are in the reciprocal axes of the conventional cell.", "The values leave out spin–orbit coupling.", "The remaining notes are on the crystal's structure and ground state.", "The gap in r²SCAN+rVV10 is typically 20 to 30% too narrow, by our tests."], "caution": "Some of these results are doubtful; see the notes after them.", "values": {"conductivity_W_per_m_K": 0.6, "conductivity_by_axis_W_per_m_K": {"a": 0.52, "b": 0.61, "c": 0.66}, "isotopically_pure_conductivity_W_per_m_K": 0.61, "conductivity_in_100_nm_grains_W_per_m_K": 0.53, "conductivity_by_axis_within_one_100_nm_grain_W_per_m_K": {"a": 0.45, "b": 0.57, "c": 0.56}, "frequency_below_which_heat_is_carried_in_100_nm_grains_cm-1": {"50%": 49, "90%": 138}, "percent_of_heat_by_the_lowest_three_branches_in_100_nm_grains": 43, "lattice_thermal_diffusivity_mm2_per_s": 0.46, "isochoric_heat_capacity_MJ_per_m3_K": 1.3, "heat_carriers": {"median_free_path_nm": 4.1, "median_speed_km_per_s": 1.5, "median_lifetime_ps": 2.8, "percent_of_heat_capacity_that_carries_half_the_heat": 1.3}, "frequency_below_which_heat_is_carried_cm-1": {"50%": 36, "90%": 134}, "percent_of_heat_by_frequency_cm-1": {"0 to 20": 30, "20 to 40": 22, "40 to 60": 12, "60 to 80": 6, "80 to 100": 6, "100 to 120": 8, "120 to 140": 8, "140 to 160": 3, "160 to 180": 0, "180 to 200": 1, "over 200": 4}, "percent_of_heat_by_branch": {"1": 21, "2": 19, "3": 11, "4": 3, "5": 2, "6": 3, "7 to 42": 42}, "modes_that_carry_the_most_heat": [{"branch": 1, "at": "q = (1/9, 0, −1/7)", "equivalent_wavevectors": 2, "frequency_cm-1": 11, "speed_km_per_s": 2.1, "lifetime_ps": 60, "percent_of_heat": 3.9}, {"branch": 2, "at": "q = (0, 0, 1/7)", "equivalent_wavevectors": 2, "frequency_cm-1": 12, "speed_km_per_s": 2.8, "lifetime_ps": 29, "percent_of_heat": 3.4}, {"branch": 3, "at": "q = (1/9, 0, 0)", "equivalent_wavevectors": 2, "frequency_cm-1": 17, "speed_km_per_s": 3.2, "lifetime_ps": 21, "percent_of_heat": 2.9}, {"branch": 3, "at": "q = (0, 0, 1/7)", "equivalent_wavevectors": 2, "frequency_cm-1": 20, "speed_km_per_s": 3.6, "lifetime_ps": 12, "percent_of_heat": 2.4}, {"branch": 1, "at": "q = (1/9, 0, 1/7)", "equivalent_wavevectors": 2, "frequency_cm-1": 14, "speed_km_per_s": 1.8, "lifetime_ps": 49, "percent_of_heat": 1.7}, {"branch": 2, "at": "q = (0, 1/9, 0)", "equivalent_wavevectors": 2, "frequency_cm-1": 11, "speed_km_per_s": 2.0, "lifetime_ps": 30, "percent_of_heat": 1.7}, {"branch": 2, "at": "q = (1/9, 0, 0)", "equivalent_wavevectors": 2, "frequency_cm-1": 13, "speed_km_per_s": 2.5, "lifetime_ps": 19, "percent_of_heat": 1.6}, {"branch": 1, "at": "q = (0, 1/9, 1/7)", "equivalent_wavevectors": 4, "frequency_cm-1": 14, "speed_km_per_s": 2.0, "lifetime_ps": 16, "percent_of_heat": 1.5}], "heat_capacity_weighted_anharmonic_linewidth_percent_of_frequency": 5.6, "cubic_forces_at_classical_thermal_displacements_percent_of_harmonic": 18, "four_phonon_percent_of_heat_carrying_phonons_scattering": 26, "tunnelling_percent_of_conductivity": 27}, "structure": {"cell": {"a": 7.269, "b": 7.02, "c": 8.689, "beta": 107.37}, "sites": [["Sr", "2e", 0.2194, 0.25, 0.0527], ["Sr", "2e", 0.2267, 0.25, 0.5581], ["Si", "2e", 0.7797, 0.25, 0.6942], ["Te", "2e", 0.6016, 0.25, 0.9002], ["Te", "2e", 0.6013, 0.25, 0.4008], ["Se", "4f", 0.0119, 0.4998, 0.2525]], "relaxed_in": "r²SCAN+rVV10", "starting_structure": "a calculated one, made by putting other elements into a structure from the Materials Project or the Crystallography Open Database and relaxing it with the learned potential PET-OMat"}, "ground_state": {"method": "r²SCAN+rVV10", "program": "dft", "energy_above_hull_meV_per_atom": 0, "magnetic_order": "none"}, "notes_on_the_results": {"notes": ["The conductivity would be 46% higher without four-phonon scattering, and unchanged in the relaxation-time approximation.", "Our own correction for the longest sound waves, which phono3py's mesh samples poorly, gives 9% of the conductivity.", "The grains' walls are taken to scatter every phonon. The conductivity in grains includes 0.16 W/(m K) of tunnelling, which was calculated again with the walls' scattering added to the modes' widths. The values by axis within one grain include tunnelling.", "Tunnelling isn't calculated again for the mean values without four-phonon scattering and with one isotope of each element, but is held at 0.16 W/(m K).", "By the fitted force constants, the lowest optical mode at Γ is 25 cm⁻¹, moving the atoms mostly along b, with 50% of its kinetic energy on Te (38% on Te2 and 12% on Te1), 31% on Sr (23% on Sr1) and 19% on Se; and the lowest mode of the waves that double the cell, at q = (1/2, 0, 0), is 20 cm⁻¹, moving the atoms mostly along b, with 61% of its kinetic energy on Sr (32% on Sr1 and 29% on Sr2) and 36% on Se. Under 40 cm⁻¹ the fit can be off by tens of cm⁻¹, and can hide a weak instability. A mode can be low because its atoms are heavy, so these shares needn't show which atom is held most loosely.", "At 300 K its phonons are strongly damped. Heat then also shifts their frequencies, which is left out, and can change the value by a third or more.", "A separate calculation of its harmonic spectrum, by frozen waves, found no imaginary mode at its own wavevectors."]}, "run_times": {"this_property": ["Drawing of randomly displaced supercells: 2 s on 4 vCPUs (AMD EPYC).", "r²SCAN+rVV10 single point, 104 runs: from 6 s (42 atoms, 4 k-points) to 70 s (70 atoms, 6 k-points) on 16 vCPUs, summing to 36 min.", "r²SCAN DFPT permittivity and Born charges with their ground state (14 atoms, 36 k-points, 100-point k-mesh for the density and further k-points of its own for the field's response): 3.2 min on 16 vCPUs (Intel Xeon).", "phono3py and FourPhonon, phonon Boltzmann transport with three-phonon scattering and randomly sampled four-phonon processes, after a fit of force constants to given forces (14 atoms, 567 three-phonon q-points): 5.5 min on 16 vCPUs (AMD EPYC).", "Together these used 12 vCPU-hours."]}}